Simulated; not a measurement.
{"formula": "Na2PbNpO6", "space_group": "P2_1/c", "property": "orbital make-up of the electronic states", "method": {"name": "r²SCAN, with Löwdin's projections of the states", "program": "our DFT code", "known_error": "In our tests on 61 crystals, our DFT code and VASP agreed within 0.05 eV on a centre and 1 point on a share nine times in ten, but another choice of orbitals often changes a share by 10 to 60% of itself, and typically moves a centre by 0.1 eV, or by 0.3 for an early metal's d and 0.7 for a metal's p."}, "notes": ["Our DFT code projects the states on free atoms' orbitals, made orthogonal by Löwdin's method, and our own script averages over energy, so counts and shares are approximate.", "A shell's centre is the mean energy of the middle 80% of its filled states, over all its element's atoms, and its marks are the means around their 10% and 90% points. Its count includes its share of the bonds, so a formally empty shell has one too.", "What a shell has below the lowest energy that is counted, as in the 2s bands of N, O and F, is left out, so its count can be short.", "Energies are from the valence-band top, and states are counted down to −12 eV, or −17 for Pb 6s. A shell may have gaps between its marks, so its centre is a mean and needn't be a level. Weight in a distant band can pull a mark far out, and the centre too.", "In reality the 5f states of Np are much changed by spin–orbit coupling and by correlation, which are left out, so their figures are only a rough guide.", "The shares of the highest filled and the lowest empty state are means over any states that are degenerate with them. Those within 0.3 eV can differ, since a flatter band nearby can outweigh that state.", "The rest of the states lies in shells that aren't named, such as most elements' outer s, or in no orbital, as between the atoms. Most metals' empty p shells aren't projected on, so their neighbours' counts and shares take in part of that weight.", "The d shell of Np is wide enough to take in part of the neighbours' states, so its weight in the filled states can be too high.", "These states are calculated without spin–orbit coupling, which would split Pb 6p.", "The remaining notes are on the crystal's structure and ground state.", "A partly filled 5f shell has several states in r²SCAN, and a calculation can end in one that is up to 0.1 eV per atom above the lowest, with another gap and another ranking of the magnetic orders.", "The ground state's moments on neptunium are the spins alone, without the orbital moments that spin–orbit coupling brings. The real moments on neptunium, and their order, may be quite different, or they may vanish.", "r²SCAN puts the filled 5f levels of neptunium too high and the empty ones too low, so the real gap may be much wider than r²SCAN's, as it was by 1.5 to 2 eV in our tests of three dioxides.", "With spin–orbit coupling a gap in r²SCAN is usually too narrow, so it needn't be nearer the real one than the gap without.", "r²SCAN can choose the wrong magnetic order, or give one to a crystal that really has none."], "structure": {"cell": {"a": 5.667, "b": 5.808, "c": 9.89, "beta": 124.86}, "sites": [["Na", "4e", 0.2394, 0.0425, 0.7488], ["Pb", "2a", 0, 0, 0], ["Np", "2d", 0.5, 0, 0.5], ["O", "4e", 0.1546, 0.1947, 0.4498], ["O", "4e", 0.2565, 0.7094, 0.4459], ["O", "4e", 0.3566, 0.0352, 0.2564]], "relaxed_in": "r²SCAN", "starting_structure": "a calculated one from the Alexandria database"}, "values": {"filled_shells": {"Pb 6s": {"electrons_per_atom": 1.0, "centre_eV": -7.3, "lower_mark_eV": -11.8, "upper_mark_eV": -5.5}, "Pb 6p": {"electrons_per_atom": 0.9, "centre_eV": -3.95, "lower_mark_eV": -4.6, "upper_mark_eV": -2.1}, "Np 6d": {"electrons_per_atom": 1.7, "centre_eV": -3.43, "lower_mark_eV": -4.5, "upper_mark_eV": -2.4}, "Np 5f": {"electrons_per_atom": 3.6, "centre_eV": -1.6, "lower_mark_eV": -3.3, "upper_mark_eV": 0.0}, "O 2p": {"electrons_per_atom": 4.7, "centre_eV": -2.3, "lower_mark_eV": -4.3, "upper_mark_eV": -0.9}}, "shares_within_0.3_eV_of_the_valence_band_top_percent": {"Np 5f": 99, "O 2p": 1}, "shares_within_0.3_eV_of_the_conduction_band_bottom_percent": {"Np 5f": 56, "O 2p": 17, "Pb 6s": 17, "Np 6d": 2, "the rest": 8}, "shares_of_the_highest_filled_state_percent": {"Np 5f": 98, "O 2p": 1}, "shares_of_the_lowest_empty_state_percent": {"Np 5f": 61, "O 2p": 17, "Pb 6s": 15, "the rest": 7}}, "ground_state": {"method": "r²SCAN", "program": "our DFT code", "energy_above_hull_meV_per_atom": 26, "magnetic_order": "antiferromagnetic"}, "run_times": {"this_property": ["Our DFT code, r²SCAN single point with density of states (20 atoms, 75 k-points, 700-point k-mesh for the density of states, spin-polarised): 3.1 min on 16 vCPUs (Intel Xeon)."]}}